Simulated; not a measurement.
{"formula": "Ba2Ca(BO3)2", "space_group": "C2/m", "property": "infrared spectrum", "method": {"name": "r²SCAN, from the harmonic vibrations at Γ and the Born charges", "program": "dft", "known_error": "In our tests of r²SCAN on 200 measured infrared and Raman lines of 41 crystals, half of the frequencies were within 1.6% and nine in ten within 7%, soft ones worst, but no intensity was compared with a measurement."}, "notes": ["By symmetry, the optical modes are 9Ag + 6Bg, seen in Raman spectra alone; and 6Au + 9Bu, seen in infrared spectra alone.", "The lines are at their harmonic, transverse frequencies. Stability away from Γ wasn't calculated. Intensities are areas, averaged over directions and for a mole of the formula as it's written. A relative one has the largest as 100, and is null where symmetry forbids the line. Brackets give the direction of the field that is absorbed. Only the main shares of the kinetic energy are given. A line with no motion named may still stretch bonds.", "The remaining notes are on the crystal's structure and ground state.", "The gap in r²SCAN is typically 20 to 30% too narrow, by our tests."], "caution": "Some of these results are doubtful; see the notes after them.", "values": {"infrared_active_lines": 15, "strongest_line_cm-1": 1228, "its_intensity_km_per_mol": 2534, "total_intensity_km_per_mol": 8080, "highest_polar_longitudinal_frequency_cm-1": 1332, "lines": [{"frequency_cm-1": 78, "symmetry": "Ag", "relative_intensity": null, "raman_active": true, "kinetic_energy": "Ba 82%, O 17%"}, {"frequency_cm-1": 79, "symmetry": "Bg", "relative_intensity": null, "raman_active": true, "kinetic_energy": "Ba 65%, O 32%"}, {"frequency_cm-1": 109, "symmetry": "Ag", "relative_intensity": null, "raman_active": true, "kinetic_energy": "Ba 85%"}, {"frequency_cm-1": 113, "symmetry": "Bu (⊥ b)", "relative_intensity": 13, "raman_active": false, "kinetic_energy": "O 49%, Ba 35%", "motion": "shifts BO₃ groups"}, {"frequency_cm-1": 141, "symmetry": "Bg", "relative_intensity": null, "raman_active": true, "kinetic_energy": "O 60%, Ba 35%"}, {"frequency_cm-1": 148, "symmetry": "Au (∥ b)", "relative_intensity": 13, "raman_active": false, "kinetic_energy": "O 43%, Ba 35%"}, {"frequency_cm-1": 169, "symmetry": "Bu (⊥ b)", "relative_intensity": 12, "raman_active": false, "kinetic_energy": "O 41%, Ba 35%, Ca 15%"}, {"frequency_cm-1": 170, "symmetry": "Ag", "relative_intensity": null, "raman_active": true, "kinetic_energy": "O 64%, Ba 32%"}, {"frequency_cm-1": 194, "symmetry": "Bg", "relative_intensity": null, "raman_active": true, "kinetic_energy": "O 99%", "motion": "turns BO₃ groups"}, {"frequency_cm-1": 208, "symmetry": "Au (∥ b)", "relative_intensity": 0, "raman_active": false, "kinetic_energy": "O 87%", "motion": "turns BO₃ groups"}, {"frequency_cm-1": 216, "symmetry": "Bu (⊥ b)", "relative_intensity": 1, "raman_active": false, "kinetic_energy": "O 75%, Ca 22%", "motion": "turns BO₃ groups"}, {"frequency_cm-1": 226, "symmetry": "Au (∥ b)", "relative_intensity": 7, "raman_active": false, "kinetic_energy": "O 77%, Ca 23%", "motion": "turns BO₃ groups"}, {"frequency_cm-1": 243, "symmetry": "Ag", "relative_intensity": null, "raman_active": true, "kinetic_energy": "O 86%", "motion": "shifts BO₃ groups"}, {"frequency_cm-1": 264, "symmetry": "Bu (⊥ b)", "relative_intensity": 23, "raman_active": false, "kinetic_energy": "Ca 62%, O 34%"}, {"frequency_cm-1": 265, "symmetry": "Bg", "relative_intensity": null, "raman_active": true, "kinetic_energy": "O 92%"}, {"frequency_cm-1": 288, "symmetry": "Ag", "relative_intensity": null, "raman_active": true, "kinetic_energy": "O 84%, B 16%", "motion": "shifts BO₃ groups"}, {"frequency_cm-1": 303, "symmetry": "Bu (⊥ b)", "relative_intensity": 18, "raman_active": false, "kinetic_energy": "Ca 73%, O 24%"}, {"frequency_cm-1": 321, "symmetry": "Au (∥ b)", "relative_intensity": 18, "raman_active": false, "kinetic_energy": "O 58%, Ca 41%"}, {"frequency_cm-1": 571, "symmetry": "Au (∥ b)", "relative_intensity": 0, "raman_active": false, "kinetic_energy": "O 90%", "motion": "bends BO₃ groups"}, {"frequency_cm-1": 573, "symmetry": "Bg", "relative_intensity": null, "raman_active": true, "kinetic_energy": "O 92%", "motion": "bends BO₃ groups"}, {"frequency_cm-1": 586, "symmetry": "Ag", "relative_intensity": null, "raman_active": true, "kinetic_energy": "O 91%", "motion": "bends BO₃ groups"}, {"frequency_cm-1": 595, "symmetry": "Bu (⊥ b)", "relative_intensity": 1, "raman_active": false, "kinetic_energy": "O 90%", "motion": "bends BO₃ groups"}, {"frequency_cm-1": 735, "symmetry": "Bu (⊥ b)", "relative_intensity": 11, "raman_active": false, "kinetic_energy": "B 83%, O 17%", "motion": "bends BO₃ groups"}, {"frequency_cm-1": 776, "symmetry": "Ag", "relative_intensity": null, "raman_active": true, "kinetic_energy": "B 79%, O 21%", "motion": "bends BO₃ groups"}, {"frequency_cm-1": 917, "symmetry": "Bu (⊥ b)", "relative_intensity": 0, "raman_active": false, "kinetic_energy": "O 100%", "motion": "stretches B–O symmetrically"}, {"frequency_cm-1": 927, "symmetry": "Ag", "relative_intensity": null, "raman_active": true, "kinetic_energy": "O 99%", "motion": "stretches B–O symmetrically"}, {"frequency_cm-1": 1192, "symmetry": "Bg", "relative_intensity": null, "raman_active": true, "kinetic_energy": "B 75%, O 25%", "motion": "stretches B–O antisymmetrically"}, {"frequency_cm-1": 1210, "symmetry": "Au (∥ b)", "relative_intensity": 100, "raman_active": false, "kinetic_energy": "B 77%, O 23%", "motion": "stretches B–O antisymmetrically"}, {"frequency_cm-1": 1222, "symmetry": "Ag", "relative_intensity": null, "raman_active": true, "kinetic_energy": "B 75%, O 25%", "motion": "stretches B–O antisymmetrically"}, {"frequency_cm-1": 1228, "symmetry": "Bu (⊥ b)", "relative_intensity": 100, "raman_active": false, "kinetic_energy": "B 75%, O 25%", "motion": "stretches B–O antisymmetrically"}]}, "structure": {"cell": {"a": 9.674, "b": 5.446, "c": 6.64, "beta": 119.52}, "sites": [["Ba", "4i", 0.2115, 0, 0.6843], ["Ca", "2a", 0, 0, 0], ["B", "4i", 0.4371, 0, 0.2449], ["O", "4i", 0.2771, 0, 0.1763], ["O", "8j", 0.0176, 0.2805, 0.2733]], "relaxed_in": "r²SCAN", "starting_structure": "a measured one from the Crystallography Open Database"}, "ground_state": {"method": "r²SCAN", "program": "dft", "energy_above_hull_meV_per_atom": 0, "magnetic_order": "none"}, "notes_on_the_results": {"notes": ["The second strongest line, at 1210 cm⁻¹, is 100% as strong as the strongest, so a small error could make them change places.", "The Born charges, as means over directions and each element's atoms, are 2.71 for Ba, 2.50 for Ca, 1.98 for B and −1.98 for O."]}, "run_times": {"this_property": ["r²SCAN DFPT Γ-point phonons, permittivity and Born charges with their ground state (11 atoms, 60 k-points, 60-point k-mesh for the density and further k-points of its own for the field's response): 18 s on 16 vCPUs (AMD EPYC)."]}}